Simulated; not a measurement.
{"formula": "Cs3Sc3ZrS8", "space_group": "R-3m", "property": "refractive index and optical absorption", "method": {"name": "r²SCAN+rVV10 by independent particles, moved to HSE06's gap, without excitons, local fields, phonons or spin–orbit coupling", "program": "dft", "known_error": "In our tests on 54 crystals with direct gaps over 1.2 eV, it missed the refractive index measured below the gap by 3% on average, while Abbe numbers were about a quarter too high, and absorption near the edge was often only half the measured."}, "notes": ["The onsets share the error of HSE06's gap. In our tests on 150 semiconductors to which it gave 1 to 4 eV, HSE06 missed the measured gap by 0.3 eV on average, and was up to about 1 eV too narrow in ionic ones.", "The remaining notes are on the crystal's structure and ground state.", "The gap in r²SCAN+rVV10 is typically 20 to 30% too narrow, by our tests."], "structure": {"cell": {"a": 7.566, "c": 24.239}, "sites": [["Cs", "9d", 0.5, 0, 0.5], ["Sc", "9e", 0.5, 0, 0], ["Zr", "3a", 0, 0, 0], ["S", "6c", 0, 0, 0.2759], ["S", "18h", 0.1657, 0.8343, 0.0581]], "relaxed_in": "r²SCAN+rVV10", "starting_structure": "a calculated one from the Alexandria database"}, "values": {"refractive_index_at_long_wavelengths": 2.32, "electronic_permittivity": 5.4, "refractive_index_at_589_nm": 2.5, "refractive_index_at_589_nm_by_polarisation": {"across c": 2.57, "along c": 2.35}, "birefringence_at_long_wavelengths": 0.146, "birefringence_at_589_nm": 0.219, "abbe_number": null, "onset_of_direct_absorption_at_1_per_μm_eV": 2.72, "onset_above_band_gap_eV": 0.42, "onset_of_direct_absorption_at_10_per_μm_eV": 3.35, "direct_absorption_at_589_nm_per_μm": 0, "efficiency_of_an_ideal_solar_cell_0.5_μm_thick_by_direct_absorption_percent": 7.3}, "ground_state": {"method": "r²SCAN+rVV10", "program": "dft", "energy_above_hull_meV_per_atom": 10, "magnetic_order": "none"}, "notes_on_the_results": {"notes": ["Every transition is moved up by 0.62 eV, which makes the least direct gap 2.30 eV, as in HSE06. That is also its band gap.", "The transition across r²SCAN+rVV10's least direct gap, at Γ, is weak: its Kane energy 2|p|²/m is 0.01 eV, as a mean over polarisations (0.02 across c and 0.00 along c). That is summed over the 2 transitions within about 0.03 eV of the lowest. The first transition at that point whose mean Kane energy is 1 eV or more lies 1.04 eV higher.", "Direct absorption that is under 1 per μm, but can still matter in a thick piece, begins at the least direct gap of 2.30 eV.", "Some polarisation reaches 1 per μm at 2.67 eV, and at 3.24 eV all of them do, a spread of 0.58 eV. By axis, it is first reached at 2.67 eV across c and 3.24 eV along c.", "Up to 9 eV, the mean ε₂, smoothed by 0.1 eV, has peaks of 7.6 at 3.7 eV and 8.0 at 5.8 eV.", "The mean index rises by 0.1808 from 656 to 486 nm, for an Abbe number of 8.3, which doesn't count, since the crystal absorbs at or near those wavelengths.", "Sunlight (AM1.5G) offers 8.9 mA/cm² above the band gap of 2.30 eV, of which a film 500 nm thick on a mirror, with no reflection at its front, absorbs 4.0. With only the radiative loss of a perfect absorber with that gap, a film's efficiency would be 7.3%."]}, "run_times": {"this_property": ["HSE06 single point with band energies (15 atoms, 25 k-points, bands at 2 k-points): 19 s on 16 vCPUs (Intel Xeon).", "r²SCAN+rVV10 single point with independent-particle optics (15 atoms, 50 k-points, 152 bands, k·p interpolation between the k-points): 2.1 min on 4 vCPUs (Intel Xeon).", "r²SCAN+rVV10 single point with independent-particle optics (15 atoms, 50 k-points, 1 k-point for the optics, 48 empty bands): 39 s on 4 vCPUs (Intel Xeon).", "Together these used 16 vCPU-minutes."]}}